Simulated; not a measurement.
{"formula": "Al2SbP", "space_group": "I-42d", "property": "surface energy and band edges", "of": {"face": "(1 0 1)", "terminations": ["Sb, with Al at 0.85 Å beneath it as cut", "Al, with Sb at 0.65 Å beneath it as cut"]}, "method": {"name": "r²SCAN+rVV10 on a slab", "program": "dft"}, "notes": ["The cut breaks 8.0 Al–Sb (2.65 Å) and 2.7 Al–P (2.39 Å) bonds per nm², for the two new faces together.", "The slab's two sides differ, so its energy and stress are their means, and any pair of numbers is in the order of the terminations.", "The slab is bare and stoichiometric. A learned potential (PET-OMat) chose its cut.", "The values leave out spin–orbit coupling.", "The remaining notes are on the crystal's structure and ground state.", "The gap in r²SCAN+rVV10 is typically 20 to 30% too narrow, by our tests."], "caution": "Some of these results are doubtful; see the notes after them.", "structure": {"cell": {"a": 5.814, "c": 11.541}, "sites": [["Al", "8d", 0.2879, 0.25, 0.125], ["Sb", "4a", 0, 0, 0], ["P", "4b", 0, 0, 0.5]], "relaxed_in": "r²SCAN+rVV10", "starting_structure": "a calculated one from the Alexandria database", "slab": {"atoms": 32, "thickness_A": 20.8, "surface_cell": {"a": 5.81, "b": 7.09, "gamma": 114.2}}}, "values": {"mean_surface_energy_J_per_m2": null, "ionisation_energy_eV": null, "electron_affinity_eV": null}, "ground_state": {"method": "r²SCAN+rVV10", "program": "dft", "energy_above_hull_meV_per_atom": 36, "magnetic_order": "none"}, "notes_on_the_results": {"notes": ["As cut, the slab has an electric field inside, from a polar cut or from charge that passes between its sides, and it wasn't relaxed. Another termination of this face needn't have one. Such a field tilts a slab's levels, and makes its energy depend on its thickness. So its figures are unreliable, and none is given as a value."], "on_the_method": {"known_error": "None applies, since it gives no value."}}, "run_times": {"this_property": ["The learned potential PET-OMat, first guess at the structure, which DFT may not use (8 atoms): 7 s on 4 vCPUs (Intel Xeon).", "The learned potential PET-OMat, screening and relaxations of candidate slabs, 4 runs (at most 128 atoms): from 41 s (1 face) to 3.4 min (13 faces) on 16 vCPUs, summing to 6.3 min.", "r²SCAN+rVV10 relaxation in a fixed cell, 2 runs (24 atoms, 9 k-points, cell with vacuum): 46 s (4 steps) and 50 s (6 steps) on 4 vCPUs (Intel Xeon).", "r²SCAN+rVV10 relaxation in a fixed cell (40 atoms, 9 k-points, cell with vacuum, 5 steps): 62 s on 16 vCPUs (Intel Xeon).", "r²SCAN+rVV10 single point, 5 runs: from 4 s (8 atoms, 54 k-points) to 42 s (24 atoms, 16 k-points, cell with vacuum) on 4 vCPUs, summing to 1.9 min.", "r²SCAN+rVV10 single point with band energies, 4 runs (cell with vacuum): from 40 s (32 atoms, 16 k-points, bands at 28 k-points) to 3.9 min (64 atoms, 50 k-points, bands at 18 k-points) on 16 vCPUs, summing to 7.2 min.", "r²SCAN+rVV10 single point with band energies (8 atoms, 75 k-points, bands at 1 k-point): 6 s on 4 vCPUs (AMD EPYC).", "HSE06 single point with band energies (8 atoms, 75 k-points, bands at 3 k-points): 11 s on 16 vCPUs (AMD EPYC).", "r²SCAN+rVV10 single point, 5 runs: from 10 s (8 atoms, 60 k-points) to 23 s (16 atoms, 105 k-points) on 4 vCPUs (AMD EPYC), summing to 91 s.", "r²SCAN+rVV10 single point, 13 runs: from 16 s (32 atoms, 16 k-points, cell with vacuum) to 2.6 min (64 atoms, 50 k-points, cell with vacuum) on 16 vCPUs (AMD EPYC), summing to 11 min.", "HSE06 single point, 4 runs (cell with vacuum): from 21 s (24 atoms, 4 k-points) to 3.0 min (48 atoms, 8 k-points) on 16 vCPUs (AMD EPYC), summing to 5.9 min.", "r²SCAN+rVV10 relaxation in a fixed cell, 6 runs (cell with vacuum): from 18 s (32 atoms, 9 k-points, 5 steps) to 2.0 min (48 atoms, 21 k-points, 15 steps) on 16 vCPUs (AMD EPYC), summing to 6.3 min.", "r²SCAN+rVV10 single point with band energies (8 atoms, 32 k-points, bands at 1 k-point): 6 s on 4 vCPUs (Intel Xeon 6975P-C).", "Together these used 10 vCPU-hours.", "These runs were for 5 cuts of its faces together."]}}